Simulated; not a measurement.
{"step": "AlH2(dmap)* → AlH2* + dmap*", "abbreviations": {"dmap": "1-dimethylamino-2-propoxide, C5H12NO"}, "face": "NiAl(100)", "about": "Part of a network of reactions for the thermal atomic layer deposition of NiAl on itself. The slab was cut from the crystal at rev-vdW-DF2's lattice (a = 2.881 Å), and is 8.6 Å thick, with its lowest 57% of atoms held and Al outermost. In rev-vdW-DF2 its surface energy is 26% above that of the lowest face that was tried, (110), at chemical potentials midway between those of the film's equilibria with its two neighbouring solids. In rev-vdW-DF2's tests of this slab with Cl, CO and an adatom, a finer k-mesh than the energies' moved an energy of adsorption by up to 0.02 eV (1.4%), a wider cell (where the site was the same) by 0.007 eV (0.4%), and more held layers by 0.03 eV (1.9%), where the percentages are of those energies' mean size.", "method": "Plane-wave PAW DFT in our DFT code. rev-vdW-DF2 made the structures and vibrations, from starts that learned potentials proposed, and r²SCAN+rVV10, optB88-vdW and RPBE are single points on those structures. optB88-vdW is close kin to rev-vdW-DF2, so their agreement shows little, and RPBE has no dispersion, so it binds large fragments too weakly. A star marks what is adsorbed. Each fragment is alone in its cell on a clean face, where a film that grows is crowded and rough. Energies are electronic, with no zero-point energy unless they say so. The slab is Al48Ni36, with its lowest 48 atoms held, in a cell of 1.00 nm² by 27.5 Å, with a dipole correction. Its k-mesh is 2×2 shifted for structures and 3×3 shifted for energies, which are extrapolated from a Gaussian smearing of 0.2 eV. Each energy had a search for lower electronic states. rev-vdW-DF2's also tested for a magnet, and the other methods have spin only where it found one. Wavenumbers are with the slab held still, so by the reduced mass the stretch of a bond to one of its atoms is too low, by up to about half where that atom is much the lighter. Reactants and products are each at their lowest found, and apart, from runs that aren't among those timed here. Free molecules and solids were relaxed in rev-vdW-DF2 too, in cells and meshes of their own, and each method has one cutoff for them and the slab. Atoms count as bonded within 1.22 times the sum of their covalent radii plus 0.1 Å, and hollows of different stacking aren't told apart.", "search": "The learned potential PET-MAD began 32 scans, and refined the lowest. Another learned potential climbed from 32 copies of the lowest tops. DFT tried 2 of the lowest paths, and a lower one may exist. Moves between sites and conformers are taken to be faster than the step. One calculator jumped between all these structures, which is the likely cause of any warning on its trajectory's energy.", "known_errors": ["Against 15 barriers of small molecules on Ru, Rh, Ir and NiAl, derived from measurements (three are those of functionals that match molecular beams, one of them RPBE), the mean absolute error was 0.41 eV (46% of the mean size) in rev-vdW-DF2, 0.50 (55%) in r²SCAN+rVV10, 0.35 (39%) in optB88-vdW and 0.16 (18%) in RPBE. On average rev-vdW-DF2 put the 7 from the gas 0.56 eV (77%) too low, the 5 splittings on the surface 0.29 eV (31%) too low and the 3 recombinations 0.28 eV (22%) too high. In rev-vdW-DF2, 29 differences between them of over 0.2 eV (0.87 on average) were 58% off, and 86% had the right sign. So rev-vdW-DF2 missed our pass mark (0.2 eV and 25%, with differences under 50% off and 85% right in sign). RPBE met it. Trends between faces are barely tested. No measured case had a halogen, a precursor or a large ligand, or was on Mo or a silicide.", "In all 26 whole reactions that were checked against tabulated enthalpies (of metal halides, carbonyls and RuO₄), all four methods put the way from the gaseous precursor to the film too far uphill, by a mean 1.6 to 1.9 eV a molecule (47% to 57% of the mean size). Their spread doesn't show this error, and how it's shared among the steps is unknown.", "A random 162 steps were searched again on PET-MAD alone, about three times as hard and from another seed. In rev-vdW-DF2 its top was over 0.1 eV lower (about 14% of a typical barrier) in 24, and that much higher in 11. Only 10 of the lower ones were converged saddles that lead to the products, and those were at most 0.5 eV lower.", "As a test of the program alone, VASP made r²SCAN+rVV10 single points on the same structures for 1099 steps of smaller fragments without spin. Its barriers differed from our DFT code's by a mean 0.004 eV (0.6% of their mean size), and by at most 0.03."], "outcome": "On the lowest proposed path DFT couldn't converge this step's saddle, so the barrier is only an estimate, which may be too high or too low. The top is no stationary point: DFT relaxed it with its reacting coordinates held where PET-MAD's path was highest, and with springs on any other bond within the adsorbate that was about to part. Its distances from the slab were held too, as a first relaxation slid away from that point or was otherwise unsound. ", "reaction_energy_eV": {"rev-vdW-DF2": 0.36, "r²SCAN+rVV10": 0.51, "optB88-vdW": 0.34, "RPBE": 0.39, "range": "0.17 eV, 42% of their mean size (0.17 eV without RPBE)", "signs": "agree"}, "in_rev-vdW-DF2": {"apart": {"AlH2(dmap)*": "Al to 4 Al and 1 Ni; O to 1 Al; H to 1 Al (×2)", "AlH2*": "Al to 4 Al; H to 1 Al", "dmap*": "O to 2 Al; N to 1 Al"}, "at_the_top": {"bonds_to_the_slab_Å": {"Al1–Al(s)": [2.47, 2.66, 2.72, 2.78], "Al1–Ni(s)": [2.82], "O8–Al(s)": [1.87, 1.96], "H21–Al(s)": [1.68], "H22–Al(s)": [1.69]}, "own_bonds_Å": {"C2–C6": 1.51, "C6–O8": 1.45, "C6–C9": 1.53, "C9–N12": 1.46, "N12–C13": 1.46, "N12–C17": 1.45, "Al1–H21": 1.89, "Al1–H22": 1.89}, "bader_charge_e": "not given, as its basins were doubtful", "work_function_eV": {"clean": 4.22, "with_it": 3.54}, "d_band_centre_of_the_bonded_atoms_when_clean_eV": -1.98, "largest_move_of_a_slab_atom_Å": 0.19, "wavenumbers_cm-1": "17 48 69 73 85 142 160 184 196 221 232 240 244 251 281 334 384 413 452 479 507 515 619 785 812 834 871 888 907 989 1026 1035 1061 1077 1111 1132 1180 1252 1287 1296 1328 1330 1350 1357 1381 1402 1409 1414 1422 1425 1429 1437 1443 1454 2807 2819 2824 2886 2900 2910 2928 2972 2974 2993 2998 3016"}}, "notes": ["No barrier was sought between the gas and its adsorbed state."], "run_times": ["a search for a fragment's poses with the learned potential PET-MAD (106 atoms): 616 s on 16 vCPUs (AMD EPYC).", "a search for a step's saddles with the learned potential PET-MAD (106 atoms): 2,100 s on 16 vCPUs (Intel Xeon).", "rev-vdW-DF2 search for a saddle and its ends in our DFT code, with the learned potential PET-MAD choosing the steps (106 atoms): 3,496 s on 16 vCPUs (Intel Xeon).", "rev-vdW-DF2 relaxation of a slab in our DFT code (84 atoms): 53 s on 16 vCPUs (Intel Xeon).", "rev-vdW-DF2 single point on a slab in our DFT code, with a search for lower electronic states, 3 runs (84 to 106 atoms): 37 to 888 s each on 16 vCPUs (AMD EPYC, Intel Xeon).", "r²SCAN+rVV10 single point on a slab in our DFT code, with a search for lower electronic states, 2 runs (84 to 106 atoms): 130 to 166 s each on 16 vCPUs (AMD EPYC).", "optB88-vdW single point on a slab in our DFT code, with a search for lower electronic states, 2 runs (84 to 106 atoms): 73 to 101 s each on 16 vCPUs (Intel Xeon).", "RPBE single point on a slab in our DFT code, with a search for lower electronic states, 2 runs (84 to 106 atoms): 36 to 44 s each on 16 vCPUs (AMD EPYC, Intel Xeon).", "searches for saddles and their ends with a learned potential, and not DFT (106 atoms): 24 s on one shared H100.", "rev-vdW-DF2 relaxation of a held top in our DFT code, with the learned potential PET-MAD choosing the steps (106 atoms): 140 s on 16 vCPUs (Intel Xeon).", "rev-vdW-DF2 force constants of an adsorbate by finite differences in our DFT code, 4 runs (106 atoms): 428 to 856 s each on 16 vCPUs (AMD EPYC, Intel Xeon)."]}